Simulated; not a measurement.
{"formula": "Ti5TaC4", "space_group": "C2/m", "property": "surface energy and work function", "of": {"face": "(0 0 1)", "terminations": ["Ti, with C at 0.37 Å beneath it as cut", "Ti, with Ti at 1.06 Å and C at 1.44 Å beneath it as cut"]}, "method": {"name": "r²SCAN on a slab", "program": "dft", "known_error": "In our r²SCAN tests on four faces of Fe and Ni, work functions were 0.25 to 1.0 eV too low, and Fe's mean surface energy matched measurement; other magnets' are untested."}, "notes": ["The slab was started in the crystal's magnetic order, and no other was tried at the face.", "The surface stress is rough: in our test on one face of a metal, it went from 0.8 to 1.9 N/m with the mesh and the thickness.", "The cut breaks 38.9 Ti–Ti (3.07 to 3.28 Å), 9.7 Ti–C (2.16 Å) and 4.9 Ti–Ta (3.08 Å) bonds per nm², for the two new faces together.", "The slab's two sides differ, so its energy and stress are their means, and any pair of numbers is in the order of the terminations.", "The slab is bare and stoichiometric. A learned potential (PET-OMat) chose its cut and starting positions, from which r²SCAN relaxed it, with its middle held. A reconstruction may have been missed, and no other thickness was tried.", "The values leave out spin–orbit coupling."], "caution": "The crystal's structure or ground state is in some doubt; see the notes after the results.", "values": {"mean_surface_energy_J_per_m2": 2.45, "work_function_eV": [3.57, 3.4], "mean_tensile_surface_stress_averaged_over_directions_N_per_m": 0.2, "outer_atoms_move_out_from_slab_middle_A": [{"Ti": -0.02}, {"Ti": -0.14}]}, "structure": {"cell": {"a": 13.271, "b": 3.101, "c": 6.17, "beta": 105.03}, "sites": [["Ti", "2a", 0, 0, 0], ["Ti", "4i", 0.3318, 0, 0.1785], ["Ti", "4i", 0.335, 0, 0.648], ["Ta", "2c", 0, 0, 0.5], ["C", "4i", 0.1715, 0, 0.5933], ["C", "4i", 0.496, 0, 0.2411]], "relaxed_in": "r²SCAN", "starting_structure": "a calculated one from the Alexandria database", "slab": {"atoms": 20, "thickness_A": 11.9, "surface_cell": {"a": 3.1, "b": 6.81, "gamma": 103.2}}}, "ground_state": {"method": "r²SCAN", "program": "dft", "energy_above_hull_meV_per_atom": 67, "magnetic_order": "antiferromagnetic"}, "notes_on_the_results": {"notes": ["Another cut of this face gives 2.28 J/m².", "The remaining notes are on the crystal's structure and ground state.", "Only some starts reach its moments, and DFT often gives such a metal moments that the real one lacks, so this one's may not be real."]}, "run_times": {"this_property": ["The learned potential PET-OMat, first guess at the structure, which DFT may not use (20 atoms): 10 s on 4 vCPUs (AMD EPYC).", "The learned potential PET-OMat, screening and relaxations of candidate slabs, 4 runs: from 69 s (at most 96 atoms, 1 face) to 4.9 min (at most 157 atoms, 7 faces) on 16 vCPUs (AMD EPYC), summing to 12 min.", "r²SCAN relaxation in a fixed cell, 6 runs (spin-polarised, cell with vacuum): from 1.7 min (20 atoms, 72 k-points, 6 steps) to 8.8 min (60 atoms, 36 k-points, 7 steps) on 16 vCPUs (AMD EPYC), summing to 25 min.", "r²SCAN single point, 10 runs: from 35 s (40 atoms, 90 k-points, cell with vacuum) to 9.6 min (60 atoms, 72 k-points, spin-polarised, cell with vacuum) on 16 vCPUs (AMD EPYC), summing to 36 min.", "Together these used 20 vCPU-hours.", "These runs were for 5 cuts of its faces together."]}}